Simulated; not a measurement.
{"material": "amorphous SiO₂/largely crystalline HfO₂ with an oxide layer of 75% Zr and 25% Ce", "family": "dipole layers between amorphous silica and largely crystalline hafnia", "design": {"dopant": "Ce", "codopant": "Zr", "share": 75}, "added_cations_1e14_per_cm2": {"Ce": 1.81, "Zr": 5.44}, "method": "Learned potentials made this structure. NEP89 quenched the two films, and PET-MAD relaxed them, and then, with every mass set to 25 u, melted the middle of the stack at 5000 K, held it at 3200 K for 4.5 ps, cooled it to 1400 K in 9 ps and then to 100 K, and relaxed it. r²SCAN at 500 eV (PAW, Γ point, dipole correction) then relaxed it for up to 12 steps, towards 0.12 eV/Å. Atoms tagged 0 stayed where the potentials put them, and those tagged 2 moved as one body. The undoped stacks' and crystalline oxides' values were calculated beforehand in the DFT code, with the same PAW files. A threshold shift is the vacuum step of a blank, which is the same stack with a layer of HfO₂, less this stack's.", "check_against_measurements": "This method missed its check: for six elements, differences between mean shifts were 0.32 V off, where 0.25 was allowed and predicting no change gives 0.44. That supports a large change's direction, and not its size. The other quantities are unchecked. No measured shift was compared for Ce. No measured shift was compared for Zr.", "limits": "There is no silicon channel, gate metal or fixed charge, and the layer was put at the interface by hand. The potentials have no explicit long-range electrostatics. PET-MAD's energies favour large dipoles more than r²SCAN's do, so it probably exaggerates differences between layers. The slab's free faces can set its gap. The melt's height is fixed by an assumed volume for each oxide, which the added thickness mostly repeats.", "note": "This is one small glass. Its step scatters from glass to glass by 0.6 to 1.2 V, depending on the layer, so only the mean of many is a prediction. A state's shares are as the DFT code divides it among the atoms, and another division would give other shares.", "zero_of_the_shifts": "The blank only adds HfO₂ to HfO₂, which should shift nothing, yet its vacuum step lies 0.26 ± 0.05 V from that of the stack with no layer, for an unknown cause. So the zero of these shifts is unsure by about that much, and those from the blank were mostly more negative than the measured ones.", "threshold_shift_of_all_cells_V": {"mean": -0.289, "standard_error": 0.06, "cells": 124, "mean_from_the_stack_with_no_layer": -0.02}, "r2SCAN": {"vacuum_step_hafnia_less_silica_eV": -0.391, "slab_gap_eV": 1.749, "highest_filled_state_shares": {"Si": 0.0, "O": 0.95, "Hf": 0.03, "Ce": 0.01, "Zr": 0.01}, "lowest_empty_state_shares": {"Si": 0.0, "O": 0.03, "Hf": 0.0, "Ce": 0.96, "Zr": 0.0}, "threshold_shift_V": -1.153, "largest_force_left_eV_per_angstrom": 0.039, "dopants": {"Ce": {"effective_coordination_number": 3.86, "oxygen_bond_angstrom": 2.147, "share_of_its_oxygens_on_Si": 0.33, "share_of_its_oxygens_on_Hf": 0.67}, "Zr": {"effective_coordination_number": 4.82, "oxygen_bond_angstrom": 2.053, "share_of_its_oxygens_on_Si": 0.36, "share_of_its_oxygens_on_Hf": 0.6}}, "Si_O_Si_bridges": 43, "oxygens_on_one_Si": 10, "O_O_bonds": 0}, "structure_from_the_learned_potentials": {"cell_angstrom": [10.5, 10.5, 29.0], "elements": "Si O Si Si Si O O O O Si O O Si O O O O O Si O O Si O O Si Si O Si O Si O O O O Si O O Si O Si O O O Si Si O Si Si Si O Si O O O Si O O O O O O O O Si O O O O O Si O O Hf O Hf O O O O O O Hf O O O Hf Hf O Hf O O Hf Hf Hf O O Hf O Hf O O Hf Hf Hf O Hf O O O Hf O O Hf Hf Hf O O O O O O Hf O O Hf O O O O O O O O O O Hf O O Hf Hf O O O O Ce Zr O O Zr Zr Zr Zr O O Ce O O O O O O O Zr O O O O O", "tags": "000010011100010000011100110110011101101110000110110000111001101111001000221212122212212122222111211121122122221122122121122111222221111112111111111111111111111111111111", "positions_angstrom": [[8.664, 9.329, 6.092], [10.185, 8.838, 6.032], [7.684, 6.596, 5.946], [7.259, 2.282, 8.371], [8.84, 8.462, 10.998], [2.057, 10.131, 6.014], [5.978, 1.662, 7.578], [2.72, 5.538, 11.159], [4.751, 1.917, 15.572], [2.804, 2.38, 8.921], [9.453, 3.037, 5.099], [3.985, 9.291, 7.489], [4.941, 5.082, 6.119], [10.295, 0.243, 9.308], [10.035, 4.465, 7.348], [1.264, 8.725, 8.077], [8.048, 9.364, 7.613], [1.68, 3.224, 8.145], [7.469, 8.053, 8.412], [3.521, 9.895, 12.299], [3.596, 7.303, 9.36], [1.878, 9.85, 12.161], [6.226, 5.941, 5.602], [8.746, 0.332, 5.482], [5.239, 4.382, 9.035], [3.971, 6.411, 10.68], [8.416, 2.32, 7.256], [9.182, 0.844, 10.353], [4.179, 3.192, 9.122], [5.539, 1.998, 6.032], [4.389, 0.881, 5.762], [0.974, 8.823, 12.925], [10.211, 8.215, 10.156], [7.828, 1.449, 9.612], [3.386, 0.126, 6.803], [2.376, 1.964, 10.397], [0.57, 4.849, 9.846], [2.026, 5.938, 5.966], [8.594, 10.06, 11.135], [4.788, 9.046, 11.693], [6.744, 3.685, 9.073], [6.88, 1.986, 5.109], [7.811, 8.13, 5.344], [4.512, 8.522, 8.79], [0.859, 4.606, 8.262], [9.537, 2.022, 11.38], [2.316, 2.236, 11.976], [1.22, 8.806, 6.456], [1.197, 5.002, 11.367], [5.159, 5.341, 10.32], [9.922, 4.499, 5.719], [8.8, 5.603, 5.323], [1.813, 5.718, 7.567], [5.887, 7.891, 8.271], [7.962, 4.786, 14.098], [1.33, 3.536, 12.172], [8.678, 7.983, 12.517], [4.932, 5.23, 7.722], [3.539, 5.602, 5.5], [1.822, 9.654, 10.528], [1.391, 0.935, 12.532], [0.9, 5.006, 5.202], [4.895, 9.436, 10.104], [0.664, 9.335, 9.463], [7.717, 7.894, 9.987], [0.24, 2.991, 15.283], [4.967, 3.49, 5.808], [1.839, 7.519, 5.713], [3.257, 10.467, 14.716], [8.409, 1.913, 5.685], [7.998, 6.759, 7.56], [3.024, 1.074, 8.046], [6.259, 5.222, 22.375], [7.37, 3.472, 22.085], [1.924, 3.466, 19.062], [10.092, 10.47, 21.887], [10.227, 10.444, 18.1], [7.701, 1.723, 23.899], [10.342, 3.353, 18.366], [4.892, 1.72, 23.851], [10.091, 3.465, 21.883], [3.594, 10.47, 23.474], [4.038, 6.119, 16.278], [2.122, 10.469, 22.082], [7.372, 10.475, 22.086], [3.709, 6.959, 19.928], [1.007, 1.72, 22.364], [6.264, 5.178, 20.299], [1.009, 8.72, 22.367], [2.45, 8.721, 23.897], [2.449, 1.722, 23.89], [8.846, 3.47, 23.472], [1.008, 5.218, 22.365], [2.19, 6.348, 16.869], [1.998, 4.507, 17.362], [0.757, 8.849, 20.222], [6.259, 8.724, 22.374], [9.204, 8.669, 15.029], [10.435, 7.02, 19.526], [8.775, 0.622, 13.618], [4.843, 10.473, 21.891], [7.091, 6.883, 19.368], [9.372, 3.784, 19.974], [8.846, 10.472, 23.474], [7.703, 5.221, 23.901], [10.239, 1.918, 16.877], [10.144, 1.721, 23.844], [4.893, 5.221, 23.85], [2.121, 6.97, 22.083], [6.256, 1.723, 22.374], [10.443, 7.459, 17.624], [1.085, 1.642, 20.236], [3.595, 6.969, 23.475], [3.592, 3.47, 23.474], [1.672, 10.402, 19.23], [10.089, 6.969, 21.883], [4.892, 8.72, 23.847], [5.794, 3.467, 17.807], [2.45, 5.22, 23.896], [1.735, 1.712, 17.678], [5.934, 1.686, 20.313], [8.848, 6.97, 23.475], [7.702, 8.726, 23.901], [8.586, 1.936, 19.977], [5.062, 3.489, 19.734], [3.498, 4.891, 19.804], [4.841, 6.97, 21.89], [10.144, 5.218, 23.84], [4.841, 3.47, 21.892], [2.122, 3.472, 22.079], [10.144, 8.715, 23.843], [8.78, 5.649, 19.646], [3.407, 9.34, 19.761], [7.23, 5.014, 12.634], [6.935, 0.087, 18.384], [5.16, 10.401, 19.622], [0.726, 5.002, 20.219], [7.371, 6.974, 22.091], [6.391, 1.342, 16.812], [4.812, 0.855, 13.837], [6.24, 1.858, 12.584], [6.22, 8.772, 20.273], [6.783, 4.631, 15.192], [8.699, 8.203, 19.595], [8.642, 10.4, 19.768], [0.244, 9.09, 16.424], [0.28, 0.474, 15.451], [4.522, 7.443, 11.797], [3.108, 0.793, 16.457], [10.329, 7.232, 13.786], [5.793, 5.281, 16.772], [7.781, 9.579, 13.909], [0.366, 5.958, 12.3], [8.673, 3.334, 13.667], [7.418, 3.132, 11.749], [4.611, 0.393, 17.704], [5.098, 6.929, 18.671], [2.083, 9.621, 17.296], [9.056, 5.872, 14.49], [3.53, 2.291, 19.409], [7.238, 6.366, 17.489], [8.264, 1.891, 16.67], [10.234, 1.923, 13.75], [2.102, 6.967, 18.796], [3.644, 2.236, 12.813], [1.167, 7.374, 15.357], [5.933, 9.555, 12.711], [6.462, 0.043, 15.155]]}, "structure_after_r2SCAN": {"cell_angstrom": [10.5, 10.5, 29.0], "elements": "Si O Si Si Si O O O O Si O O Si O O O O O Si O O Si O O Si Si O Si O Si O O O O Si O O Si O Si O O O Si Si O Si Si Si O Si O O O Si O O O O O O O O Si O O O O O Si O O Hf O Hf O O O O O O Hf O O O Hf Hf O Hf O O Hf Hf Hf O O Hf O Hf O O Hf Hf Hf O Hf O O O Hf O O Hf Hf Hf O O O O O O Hf O O Hf O O O O O O O O O O Hf O O Hf Hf O O O O Ce Zr O O Zr Zr Zr Zr O O Ce O O O O O O O Zr O O O O O", "tags": "000010011100010000011100110110011101101110000110110000111001101111001000221212122212212122222111211121122122221122122121122111222221111112111111111111111111111111111111", "positions_angstrom": [[8.664, 9.329, 6.092], [10.185, 8.838, 6.032], [7.684, 6.596, 5.946], [7.259, 2.282, 8.371], [8.85, 8.488, 10.987], [2.057, 10.131, 6.014], [5.978, 1.662, 7.578], [2.74, 5.522, 11.125], [4.774, 2.046, 15.481], [2.816, 2.388, 8.914], [9.453, 3.037, 5.099], [3.985, 9.291, 7.489], [4.941, 5.082, 6.119], [10.288, 0.259, 9.271], [10.035, 4.465, 7.348], [1.264, 8.725, 8.077], [8.048, 9.364, 7.613], [1.68, 3.224, 8.145], [7.469, 8.053, 8.412], [3.533, 9.942, 12.255], [3.595, 7.303, 9.35], [1.898, 9.908, 12.117], [6.226, 5.941, 5.602], [8.746, 0.332, 5.482], [5.247, 4.392, 9.036], [3.98, 6.423, 10.676], [8.416, 2.32, 7.256], [9.19, 0.868, 10.331], [4.195, 3.196, 9.107], [5.539, 1.998, 6.032], [4.389, 0.881, 5.762], [0.971, 8.895, 12.867], [10.22, 8.237, 10.148], [7.82, 1.454, 9.607], [3.386, 0.126, 6.803], [2.389, 1.993, 10.388], [0.561, 4.866, 9.836], [2.026, 5.938, 5.966], [8.607, 10.086, 11.109], [4.795, 9.075, 11.682], [6.754, 3.702, 9.04], [6.88, 1.986, 5.109], [7.811, 8.13, 5.344], [4.512, 8.522, 8.79], [0.859, 4.606, 8.262], [9.565, 2.064, 11.326], [2.332, 2.288, 11.96], [1.22, 8.806, 6.456], [1.206, 5.03, 11.351], [5.179, 5.36, 10.314], [9.922, 4.499, 5.719], [8.8, 5.603, 5.323], [1.813, 5.718, 7.567], [5.887, 7.891, 8.271], [7.996, 4.866, 14.053], [1.325, 3.57, 12.152], [8.692, 8.019, 12.504], [4.932, 5.23, 7.722], [3.539, 5.602, 5.5], [1.834, 9.703, 10.487], [1.422, 0.985, 12.507], [0.9, 5.006, 5.202], [4.903, 9.447, 10.087], [0.662, 9.358, 9.45], [7.727, 7.905, 9.982], [0.241, 3.108, 15.184], [4.967, 3.49, 5.808], [1.839, 7.519, 5.713], [3.347, 10.521, 14.668], [8.409, 1.913, 5.685], [7.998, 6.759, 7.56], [3.024, 1.074, 8.046], [6.271, 5.339, 22.267], [7.383, 3.589, 21.977], [1.951, 3.588, 18.961], [10.104, 10.587, 21.779], [10.259, 10.57, 17.976], [7.713, 1.84, 23.791], [10.371, 3.478, 18.268], [4.904, 1.837, 23.743], [10.103, 3.582, 21.775], [3.607, 10.586, 23.366], [4.042, 6.275, 16.148], [2.135, 10.586, 21.974], [7.384, 10.591, 21.977], [3.758, 7.043, 19.84], [1.019, 1.836, 22.256], [6.276, 5.293, 20.182], [1.021, 8.836, 22.259], [2.463, 8.838, 23.789], [2.462, 1.839, 23.782], [8.859, 3.587, 23.364], [1.021, 5.335, 22.257], [2.209, 6.496, 16.788], [2.024, 4.659, 17.282], [0.768, 8.984, 20.109], [6.272, 8.841, 22.265], [9.237, 8.76, 14.987], [10.469, 7.143, 19.424], [8.776, 0.683, 13.554], [4.855, 10.589, 21.783], [7.122, 7.005, 19.246], [9.391, 3.915, 19.868], [8.858, 10.589, 23.366], [7.715, 5.338, 23.793], [10.276, 2.058, 16.795], [10.157, 1.838, 23.735], [4.905, 5.338, 23.742], [2.133, 7.086, 21.975], [6.269, 1.84, 22.266], [10.518, 7.571, 17.52], [1.087, 1.749, 20.123], [3.607, 7.086, 23.367], [3.605, 3.586, 23.366], [1.716, 10.518, 19.146], [10.102, 7.086, 21.775], [4.905, 8.836, 23.739], [5.815, 3.576, 17.701], [2.462, 5.336, 23.788], [1.765, 1.844, 17.567], [5.959, 1.804, 20.203], [8.861, 7.087, 23.367], [7.715, 8.843, 23.792], [8.594, 2.084, 19.875], [5.078, 3.59, 19.638], [3.515, 4.99, 19.711], [4.854, 7.087, 21.782], [10.157, 5.335, 23.732], [4.854, 3.587, 21.784], [2.134, 3.588, 21.97], [10.157, 8.832, 23.735], [8.802, 5.778, 19.526], [3.438, 9.468, 19.662], [7.319, 5.121, 12.562], [6.975, 0.218, 18.297], [5.192, 10.514, 19.529], [0.744, 5.117, 20.114], [7.383, 7.09, 21.982], [6.422, 1.497, 16.754], [4.866, 0.952, 13.789], [6.252, 1.894, 12.465], [6.231, 8.869, 20.157], [6.774, 4.758, 15.104], [8.728, 8.321, 19.45], [8.699, 10.536, 19.664], [0.278, 9.227, 16.342], [0.31, 0.596, 15.334], [4.501, 7.472, 11.791], [3.155, 0.904, 16.38], [10.349, 7.298, 13.75], [5.782, 5.428, 16.686], [7.786, 9.648, 13.894], [0.385, 6.018, 12.256], [8.646, 3.388, 13.629], [7.453, 3.217, 11.709], [4.651, 0.506, 17.615], [5.112, 7.006, 18.538], [2.123, 9.741, 17.204], [9.122, 5.909, 14.476], [3.546, 2.392, 19.3], [7.265, 6.493, 17.364], [8.3, 2.006, 16.589], [10.25, 1.972, 13.694], [2.143, 7.086, 18.734], [3.662, 2.319, 12.786], [1.206, 7.51, 15.264], [5.953, 9.584, 12.677], [6.498, 0.186, 15.096]]}, "run_times": ["melt and quench of 2 cells with the learned potential PET-MAD, 64 runs (168 atoms): 2,177 to 7,781 s each on 4 vCPUs (AMD EPYC, Intel Xeon).", "r²SCAN relaxation, 128 runs (168 atoms): 385 to 3,536 s each on 16 vCPUs (AMD EPYC, Intel Xeon).", "HSE06 single point, 4 runs (168 atoms): 550 to 2,776 s each on 16 vCPUs (AMD EPYC, Intel Xeon)."]}